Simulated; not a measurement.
{"material": "amorphous Hf₁O₁.₇₁N₀.₁₉ on InGaAs₂", "family": "amorphous insulators on silicon, germanium and other cubic channels", "design": {"channel": "InGaAs2", "host": "Hf", "guest": null, "share": 0.4, "nitrogen": 0.1}, "what": "one periodic stack of amorphous Hf₁O₁.₇₁N₀.₁₉ and InGaAs₂(001), with two interfaces", "formula": "Ga24Hf48In24As40N10O93", "method": "A stack is periodic, with two abrupt interfaces on InGaAs₂(001), and has no native oxide, interlayer, hydrogen or fixed charge. Both of the channel's faces end in Ga and In. The insulator has just enough extra anions to take the electrons of the faces' cut bonds. The channel is an unstrained, ordered cell of eight atoms, and not a random alloy. The insulator was melted and quenched between the faces by the learned potential PET-MAD, with every mass set to 25 u, under restraints that keep the channel whole, its back bonds free of anions, the anions apart and the film unpolarised. Then r²SCAN relaxed it for up to about eight steps at one k-point, with the channel's inner planes held, and lined up the two sides by the potentials at their atoms. The insulator's edges are medians over 6 cells of the glass alone, which PET-MAD quenched and r²SCAN relaxed. They are from PBE0 with 1/ε∞ of exact exchange, in one snapshot of PET-MAD's zero-point and 300 K vibrations. The channel's edges are HSE06's at r²SCAN's lattice, with the valence edge raised as spin–orbit coupling raises r²SCAN's. The code is our DFT code, but for the channel's lattice and spin–orbit shift and the glass's ε∞, which are VASP's.", "check_against_measurements": {"summary": "This method failed its check, against internal photoemission from one group on 12 channels and photoemission from seven groups on silicon. Between channels, a change in the insulator's conduction edge over the channel's valence edge was 0.68 eV off (root mean square), where 0.5 was allowed and predicting no change gives 0.70. A change of insulator was 0.69 eV off for electrons, against 0.64, and 0.87 for holes, against 0.92. Without silica, both were about twice as far off as predicting no change. Against internal photoemission, the conduction edges of insulators other than silica lay 0.5 eV too low on silicon, on average, and 0.5 eV too high on germanium. Barriers for holes were 0.7 eV too high on average, and Al₂O₃'s and HfO₂'s on silicon 0.9 to 2.3 eV too high. Nine of the alloy channels weren't compared, SiGe among them. The channel's gap, which the barrier for electrons subtracts, is unchecked, as are the density, the permittivity and the bonds.", "properties": {}}, "caveats": ["The potential feels no long-range field, and it sets where the ions near the interface end up, and so the interface's dipole. Melting eight pairs again in r²SCAN moved their mean barriers by up to 0.7 eV, and the standard errors leave that out.", "A stack has a gap if r²SCAN gives it over 0.3 eV at its one k-point. The others are averaged in, and the mean is unsound if they are the majority.", "By our own rule, a cell is partly crystallised if its cations' strongest Bragg peak is over half a perfect crystal's. Glassy ones have 0.15 to 0.4 of it, and some lie between.", "The hybrid's gaps of these glasses can miss those of real films by about 2 eV either way. Silica's is 9.9 eV against a measured 8.9 (Afanas'ev and Stesmans, 2000)."], "against_photoemission": "This very pair wasn't compared. In the check's HfO₂ on InGaAs₂, the insulator's conduction edge over the channel's valence edge is within 0.1 eV of one group's measured value, and the barrier for holes is 0.55 eV above what follows from that group's gap of the insulator. Nitrogen moves the valence edge, and this design may miss by another amount.", "this_stack": {"electron_barrier_ev": 2.403, "hole_barrier_ev": 2.371, "r2scan_gap_at_one_k_point_ev": 1.44}, "mean_of_all_stacks": {"electron_barrier_ev": 2.69, "hole_barrier_ev": 2.085, "percent_with_a_gap": 100.0}, "partly_crystallised": false, "strongest_bragg_peak_of_the_cations": 0.206, "mean_atom_of_the_channel_faces": {"bonds_to_insulator_anions": 2.25, "bonds_to_insulator_cations": 0.062, "bonds_along_the_face": 0.0, "share_with_under_four_bonds": 0.0}, "largest_force_left_ev_angstrom": 0.114, "quench_ps": 13.8, "structure_from_learned_potential": {"lattice_angstrom": [[11.782, 0.0, 0.0], [0.0, 11.782, 0.0], [0.0, 0.0, 31.176]], "sites_fractional": [["Ga", 0.0111, 0.9972, 0.4636], ["In", 0.2355, 0.2212, 0.484], ["Ga", 0.9937, 0.4887, 0.4587], ["In", 0.305, 0.7956, 0.4926], ["Ga", 0.5216, 0.0126, 0.4687], ["In", 0.7679, 0.2438, 0.4747], ["Ga", 0.5371, 0.5348, 0.4655], ["In", 0.7725, 0.7754, 0.4667], ["As", 0.1352, 0.3674, 0.4272], ["As", 0.3841, 0.1305, 0.4291], ["As", 0.1398, 0.8649, 0.4295], ["As", 0.3901, 0.6475, 0.4302], ["As", 0.623, 0.3723, 0.4274], ["As", 0.8954, 0.1312, 0.4223], ["As", 0.6242, 0.8836, 0.4207], ["As", 0.8926, 0.6361, 0.4202], ["Ga", 0.0085, 0.2562, 0.3769], ["In", 0.2535, 0.0023, 0.3792], ["Ga", 0.0136, 0.7576, 0.3774], ["In", 0.2609, 0.5104, 0.3804], ["Ga", 0.5012, 0.256, 0.3797], ["In", 0.7579, 0.0091, 0.376], ["Ga", 0.5049, 0.7552, 0.3774], ["In", 0.7508, 0.5013, 0.3783], ["As", 0.1151, 0.125, 0.3307], ["As", 0.385, 0.375, 0.3307], ["As", 0.1151, 0.625, 0.3307], ["As", 0.385, 0.875, 0.3307], ["As", 0.6151, 0.125, 0.3307], ["As", 0.885, 0.375, 0.3307], ["As", 0.6151, 0.625, 0.3307], ["As", 0.885, 0.875, 0.3307], ["Ga", 0.0, 0.0, 0.2834], ["In", 0.25, 0.25, 0.2834], ["Ga", 0.0, 0.5, 0.2834], ["In", 0.25, 0.75, 0.2834], ["Ga", 0.5, 0.0, 0.2834], ["In", 0.75, 0.25, 0.2834], ["Ga", 0.5, 0.5, 0.2834], ["In", 0.75, 0.75, 0.2834], ["As", 0.1151, 0.375, 0.2362], ["As", 0.385, 0.125, 0.2362], ["As", 0.1151, 0.875, 0.2362], ["As", 0.385, 0.625, 0.2362], ["As", 0.6151, 0.375, 0.2362], ["As", 0.885, 0.125, 0.2362], ["As", 0.6151, 0.875, 0.2362], ["As", 0.885, 0.625, 0.2362], ["Ga", 0.0, 0.25, 0.189], ["In", 0.25, 0.0, 0.189], ["Ga", 0.0, 0.75, 0.189], ["In", 0.25, 0.5, 0.189], ["Ga", 0.5, 0.25, 0.189], ["In", 0.75, 0.0, 0.189], ["Ga", 0.5, 0.75, 0.189], ["In", 0.75, 0.5, 0.189], ["As", 0.1151, 0.125, 0.1417], ["As", 0.385, 0.375, 0.1417], ["As", 0.1151, 0.625, 0.1417], ["As", 0.385, 0.875, 0.1417], ["As", 0.6151, 0.125, 0.1417], ["As", 0.885, 0.375, 0.1417], ["As", 0.6151, 0.625, 0.1417], ["As", 0.885, 0.875, 0.1417], ["Ga", 0.986, 0.0115, 0.0984], ["In", 0.2483, 0.2544, 0.0915], ["Ga", 0.9983, 0.5029, 0.0944], ["In", 0.2492, 0.7529, 0.0952], ["Ga", 0.4947, 0.0084, 0.0916], ["In", 0.7474, 0.2491, 0.0949], ["Ga", 0.4991, 0.5035, 0.0961], ["In", 0.7448, 0.7556, 0.0911], ["As", 0.1092, 0.3814, 0.0438], ["As", 0.3816, 0.135, 0.0394], ["As", 0.1094, 0.893, 0.0573], ["As", 0.3925, 0.6319, 0.0492], ["As", 0.6098, 0.379, 0.0495], ["As", 0.8586, 0.1051, 0.049], ["As", 0.6082, 0.889, 0.0396], ["As", 0.8843, 0.6269, 0.0438], ["Ga", 0.981, 0.2338, 0.0109], ["In", 0.2334, 0.0002, 0.0013], ["Ga", 0.0111, 0.7687, 0.0088], ["In", 0.2302, 0.5436, 0.0044], ["Ga", 0.5007, 0.272, 0.9947], ["In", 0.6937, 0.0255, 0.979], ["Ga", 0.4691, 0.7801, 0.9982], ["In", 0.7779, 0.4586, 0.0048], ["O", 0.4786, 0.7215, 0.5626], ["O", 0.6814, 0.9863, 0.5791], ["O", 0.5799, 0.7189, 0.7645], ["N", 0.2497, 0.6868, 0.5461], ["Hf", 0.6002, 0.3976, 0.5675], ["Hf", 0.7523, 0.0274, 0.8705], ["Hf", 0.4068, 0.2197, 0.5893], ["O", 0.9819, 0.4542, 0.8365], ["O", 0.577, 0.9903, 0.6544], ["O", 0.4216, 0.3169, 0.8735], ["O", 0.2616, 0.9855, 0.7051], ["Hf", 0.0049, 0.0173, 0.9379], ["O", 0.4007, 0.8664, 0.618], ["Hf", 0.7863, 0.0291, 0.7644], ["O", 0.475, 0.0131, 0.7367], ["O", 0.3779, 0.9168, 0.7984], ["O", 0.1543, 0.9278, 0.9456], ["O", 0.7679, 0.7096, 0.9223], ["O", 0.427, 0.3915, 0.6053], ["O", 0.3332, 0.8516, 0.984], ["O", 0.3386, 0.6232, 0.627], ["O", 0.5421, 0.7967, 0.8404], ["Hf", 0.2425, 0.8147, 0.5954], ["O", 0.3976, 0.4601, 0.6967], ["Hf", 0.6533, 0.1533, 0.5567], ["O", 0.7299, 0.5235, 0.5604], ["O", 0.9344, 0.5569, 0.9154], ["Hf", 0.4335, 0.6269, 0.7307], ["N", 0.7844, 0.5053, 0.7403], ["O", 0.8998, 0.9077, 0.4909], ["O", 0.2432, 0.9187, 0.5442], ["O", 0.7346, 0.7999, 0.5341], ["O", 0.2633, 0.6209, 0.7116], ["O", 0.9451, 0.8526, 0.9627], ["O", 0.2416, 0.2006, 0.7294], ["Hf", 0.5252, 0.9094, 0.5714], ["O", 0.4997, 0.509, 0.525], ["O", 0.511, 0.2693, 0.5408], ["N", 0.7034, 0.5704, 0.8423], ["O", 0.3429, 0.6839, 0.7856], ["O", 0.0998, 0.7318, 0.6104], ["O", 0.6253, 0.1077, 0.4939], ["Hf", 0.7639, 0.2611, 0.9301], ["Hf", 0.5515, 0.6276, 0.8249], ["Hf", 0.2415, 0.4878, 0.67], ["N", 0.6387, 0.2733, 0.614], ["O", 0.6673, 0.1809, 0.8785], ["Hf", 0.3264, 0.066, 0.7671], ["O", 0.5537, 0.293, 0.801], ["Hf", 0.1001, 0.9292, 0.7259], ["Hf", 0.9845, 0.7606, 0.7934], ["O", 0.9325, 0.6039, 0.5868], ["O", 0.0906, 0.7138, 0.9067], ["Hf", 0.1473, 0.3088, 0.7648], ["O", 0.1593, 0.6486, 0.8288], ["O", 0.3652, 0.1128, 0.6441], ["O", 0.5575, 0.5546, 0.6048], ["Hf", 0.145, 0.3301, 0.5914], ["Hf", 0.5544, 0.8941, 0.7779], ["Hf", 0.1815, 0.5827, 0.7677], ["O", 0.0938, 0.1639, 0.6154], ["Hf", 0.3564, 0.4583, 0.913], ["Hf", 0.1528, 0.0586, 0.5612], ["O", 0.877, 0.4004, 0.4818], ["N", 0.6651, 0.994, 0.8118], ["O", 0.0642, 0.1282, 0.9794], ["N", 0.6265, 0.3423, 0.6994], ["Hf", 0.6391, 0.6635, 0.549], ["N", 0.2533, 0.2129, 0.5547], ["O", 0.7077, 0.4309, 0.9392], ["Hf", 0.848, 0.5418, 0.8026], ["Hf", 0.9384, 0.7133, 0.6381], ["O", 0.9278, 0.6772, 0.8462], ["O", 0.871, 0.3401, 0.6698], ["O", 0.4108, 0.3685, 0.9626], ["O", 0.8226, 0.0603, 0.6554], ["O", 0.9901, 0.3517, 0.5706], ["Hf", 0.9354, 0.4516, 0.7104], ["O", 0.9787, 0.3422, 0.7603], ["O", 0.5086, 0.7688, 0.9417], ["O", 0.8279, 0.0899, 0.9354], ["O", 0.6505, 0.9499, 0.9129], ["N", 0.7561, 0.1803, 0.7387], ["O", 0.4876, 0.0741, 0.5724], ["O", 0.0817, 0.2063, 0.8118], ["Hf", 0.4975, 0.8767, 0.8944], ["Hf", 0.879, 0.4505, 0.5434], ["Hf", 0.6825, 0.3266, 0.7603], ["O", 0.9935, 0.0015, 0.5708], ["Hf", 0.0747, 0.5544, 0.8764], ["O", 0.7904, 0.3712, 0.8089], ["O", 0.0068, 0.5944, 0.7688], ["Hf", 0.3714, 0.5589, 0.566], ["O", 0.6442, 0.6398, 0.4856], ["O", 0.0891, 0.8646, 0.8348], ["O", 0.3715, 0.1848, 0.8073], ["O", 0.1278, 0.4921, 0.6217], ["Hf", 0.2072, 0.1418, 0.668], ["O", 0.4415, 0.7888, 0.6945], ["O", 0.2334, 0.3111, 0.6489], ["O", 0.3106, 0.6032, 0.9444], ["O", 0.4513, 0.0386, 0.8815], ["N", 0.5727, 0.6047, 0.6873], ["Hf", 0.4987, 0.7029, 0.6382], ["O", 0.8917, 0.9196, 0.8791], ["O", 0.5004, 0.5135, 0.7775], ["O", 0.6276, 0.7949, 0.6134], ["O", 0.1677, 0.0127, 0.7812], ["O", 0.3196, 0.8104, 0.8811], ["Hf", 0.5371, 0.4399, 0.6618], ["O", 0.1957, 0.4496, 0.8966], ["Hf", 0.4105, 0.3938, 0.8126], ["O", 0.8652, 0.8738, 0.6122], ["O", 0.6968, 0.9149, 0.7271], ["O", 0.881, 0.2897, 0.8876], ["O", 0.7855, 0.7489, 0.6742], ["Hf", 0.9284, 0.2877, 0.8274], ["O", 0.0094, 0.8618, 0.6759], ["Hf", 0.9211, 0.7657, 0.9061], ["O", 0.9528, 0.9353, 0.7683], ["O", 0.7325, 0.3179, 0.5357], ["O", 0.8651, 0.3117, 0.9812], ["Hf", 0.7703, 0.5553, 0.9026], ["O", 0.0157, 0.5444, 0.5146], ["O", 0.962, 0.5969, 0.6802], ["Hf", 0.9843, 0.0028, 0.6374], ["O", 0.8752, 0.1053, 0.822], ["O", 0.0557, 0.0751, 0.6925], ["Hf", 0.7421, 0.2351, 0.6702], ["Hf", 0.5027, 0.1781, 0.8539], ["O", 0.2318, 0.4598, 0.5547], ["O", 0.8139, 0.113, 0.5368], ["O", 0.1391, 0.6932, 0.9894], ["Hf", 0.1051, 0.5912, 0.5672], ["O", 0.6238, 0.194, 0.9684], ["O", 0.8238, 0.7173, 0.7733], ["Hf", 0.2534, 0.8041, 0.8214], ["Hf", 0.7203, 0.6639, 0.7241], ["Hf", 0.4258, 0.9621, 0.6763], ["O", 0.1278, 0.4435, 0.716], ["O", 0.1362, 0.7809, 0.7582], ["Hf", 0.8373, 0.9504, 0.5492], ["N", 0.2502, 0.4283, 0.7905], ["O", 0.1082, 0.0878, 0.4984], ["O", 0.0616, 0.0797, 0.8849], ["O", 0.4373, 0.5282, 0.8586], ["Hf", 0.0386, 0.0323, 0.8263], ["Hf", 0.233, 0.7691, 0.9387], ["O", 0.4657, 0.9046, 0.5092], ["O", 0.1705, 0.9649, 0.6211], ["Hf", 0.7246, 0.9104, 0.655]]}, "structure_after_r2scan": {"lattice_angstrom": [[11.782, 0.0, 0.0], [0.0, 11.782, 0.0], [0.0, 0.0, 31.176]], "sites_fractional": [["Ga", 0.0032, 0.9854, 0.464], ["In", 0.2274, 0.2063, 0.4856], ["Ga", 0.9853, 0.4765, 0.4588], ["In", 0.3011, 0.7786, 0.4942], ["Ga", 0.5186, 0.9998, 0.4697], ["In", 0.7544, 0.2369, 0.4724], ["Ga", 0.5283, 0.5235, 0.4657], ["In", 0.7649, 0.7596, 0.467], ["As", 0.1305, 0.3569, 0.4284], ["As", 0.3811, 0.1228, 0.4307], ["As", 0.1354, 0.8553, 0.4299], ["As", 0.3855, 0.6405, 0.43], ["As", 0.6156, 0.3664, 0.4259], ["As", 0.8919, 0.1251, 0.4234], ["As", 0.6218, 0.8744, 0.4209], ["As", 0.8906, 0.6281, 0.4202], ["Ga", 0.004, 0.2509, 0.3774], ["In", 0.2488, 0.9967, 0.3804], ["Ga", 0.0097, 0.7541, 0.3775], ["In", 0.2542, 0.5036, 0.3813], ["Ga", 0.4953, 0.2488, 0.3794], ["In", 0.7541, 0.0043, 0.3768], ["Ga", 0.5007, 0.7507, 0.3774], ["In", 0.7468, 0.4971, 0.3783], ["As", 0.1151, 0.125, 0.3307], ["As", 0.385, 0.375, 0.3307], ["As", 0.1151, 0.625, 0.3307], ["As", 0.385, 0.875, 0.3307], ["As", 0.6151, 0.125, 0.3307], ["As", 0.885, 0.375, 0.3307], ["As", 0.6151, 0.625, 0.3307], ["As", 0.885, 0.875, 0.3307], ["Ga", 0.0, 0.0, 0.2834], ["In", 0.25, 0.25, 0.2834], ["Ga", 0.0, 0.5, 0.2834], ["In", 0.25, 0.75, 0.2834], ["Ga", 0.5, 0.0, 0.2834], ["In", 0.75, 0.25, 0.2834], ["Ga", 0.5, 0.5, 0.2834], ["In", 0.75, 0.75, 0.2834], ["As", 0.1151, 0.375, 0.2362], ["As", 0.385, 0.125, 0.2362], ["As", 0.1151, 0.875, 0.2362], ["As", 0.385, 0.625, 0.2362], ["As", 0.6151, 0.375, 0.2362], ["As", 0.885, 0.125, 0.2362], ["As", 0.6151, 0.875, 0.2362], ["As", 0.885, 0.625, 0.2362], ["Ga", 0.0, 0.25, 0.189], ["In", 0.25, 0.0, 0.189], ["Ga", 0.0, 0.75, 0.189], ["In", 0.25, 0.5, 0.189], ["Ga", 0.5, 0.25, 0.189], ["In", 0.75, 0.0, 0.189], ["Ga", 0.5, 0.75, 0.189], ["In", 0.75, 0.5, 0.189], ["As", 0.1151, 0.125, 0.1417], ["As", 0.385, 0.375, 0.1417], ["As", 0.1151, 0.625, 0.1417], ["As", 0.385, 0.875, 0.1417], ["As", 0.6151, 0.125, 0.1417], ["As", 0.885, 0.375, 0.1417], ["As", 0.6151, 0.625, 0.1417], ["As", 0.885, 0.875, 0.1417], ["Ga", 0.9879, 0.0097, 0.0979], ["In", 0.249, 0.2525, 0.0913], ["Ga", 0.9988, 0.5015, 0.0939], ["In", 0.2505, 0.7509, 0.0947], ["Ga", 0.4961, 0.0055, 0.0912], ["In", 0.7492, 0.2467, 0.0945], ["Ga", 0.5014, 0.5009, 0.0954], ["In", 0.7465, 0.7527, 0.0906], ["As", 0.1073, 0.3762, 0.0436], ["As", 0.3813, 0.1289, 0.0398], ["As", 0.1088, 0.8889, 0.0562], ["As", 0.3902, 0.6253, 0.0485], ["As", 0.6131, 0.3767, 0.0484], ["As", 0.856, 0.0972, 0.0491], ["As", 0.6066, 0.8817, 0.0393], ["As", 0.8834, 0.6224, 0.0428], ["Ga", 0.9801, 0.226, 0.0114], ["In", 0.2358, 0.9916, 0.9999], ["Ga", 0.0099, 0.7636, 0.0072], ["In", 0.2279, 0.5353, 0.0038], ["Ga", 0.5031, 0.263, 0.9959], ["In", 0.6877, 0.0098, 0.9763], ["Ga", 0.4664, 0.7697, 0.9973], ["In", 0.7821, 0.4519, 0.0022], ["O", 0.4703, 0.7006, 0.5619], ["O", 0.6738, 0.9626, 0.5784], ["O", 0.5742, 0.6958, 0.7642], ["N", 0.2417, 0.6648, 0.546], ["Hf", 0.5924, 0.3772, 0.5665], ["Hf", 0.7424, 0.0175, 0.8686], ["Hf", 0.4002, 0.1986, 0.5897], ["O", 0.9781, 0.4275, 0.8377], ["O", 0.5676, 0.9609, 0.6533], ["O", 0.4105, 0.3004, 0.8742], ["O", 0.2525, 0.9576, 0.7071], ["Hf", 0.0028, 0.0125, 0.9395], ["O", 0.3926, 0.842, 0.6187], ["Hf", 0.7802, 0.009, 0.7636], ["O", 0.4675, 0.9896, 0.7365], ["O", 0.3789, 0.89, 0.7989], ["O", 0.1515, 0.9169, 0.9452], ["O", 0.7856, 0.6984, 0.9212], ["O", 0.4159, 0.3706, 0.6058], ["O", 0.3338, 0.8446, 0.9815], ["O", 0.3301, 0.6038, 0.6266], ["O", 0.5432, 0.7759, 0.8407], ["Hf", 0.2346, 0.7902, 0.5963], ["O", 0.3911, 0.4362, 0.6969], ["Hf", 0.6501, 0.1324, 0.5576], ["O", 0.7211, 0.5042, 0.5591], ["O", 0.9394, 0.514, 0.9191], ["Hf", 0.4244, 0.6053, 0.7308], ["N", 0.7758, 0.4771, 0.7411], ["O", 0.8907, 0.8959, 0.4902], ["O", 0.2382, 0.8971, 0.5453], ["O", 0.7342, 0.7773, 0.5346], ["O", 0.2543, 0.5958, 0.7118], ["O", 0.9458, 0.8461, 0.96], ["O", 0.2319, 0.1696, 0.731], ["Hf", 0.5175, 0.8899, 0.5724], ["O", 0.4878, 0.4862, 0.5237], ["O", 0.503, 0.2479, 0.5411], ["N", 0.7008, 0.5467, 0.8419], ["O", 0.3298, 0.6635, 0.785], ["O", 0.0907, 0.7082, 0.6103], ["O", 0.626, 0.0946, 0.4936], ["Hf", 0.7606, 0.2488, 0.9308], ["Hf", 0.5509, 0.6076, 0.8253], ["Hf", 0.2346, 0.4621, 0.6707], ["N", 0.6296, 0.2543, 0.6141], ["O", 0.6578, 0.167, 0.8791], ["Hf", 0.3201, 0.0366, 0.7686], ["O", 0.5425, 0.2743, 0.802], ["Hf", 0.0903, 0.9024, 0.727], ["Hf", 0.9743, 0.7299, 0.7943], ["O", 0.9236, 0.5776, 0.5882], ["O", 0.0871, 0.6914, 0.9082], ["Hf", 0.1419, 0.2836, 0.7648], ["O", 0.1477, 0.6277, 0.8287], ["O", 0.3569, 0.0882, 0.6451], ["O", 0.5481, 0.5324, 0.6039], ["Hf", 0.136, 0.307, 0.5929], ["Hf", 0.5507, 0.8714, 0.7778], ["Hf", 0.1735, 0.5586, 0.7686], ["O", 0.0854, 0.1388, 0.6157], ["Hf", 0.355, 0.4437, 0.9139], ["Hf", 0.1463, 0.036, 0.5617], ["O", 0.8675, 0.389, 0.4811], ["N", 0.659, 0.9754, 0.8112], ["O", 0.0664, 0.1228, 0.9798], ["N", 0.622, 0.3212, 0.6992], ["Hf", 0.6331, 0.6461, 0.5501], ["N", 0.2464, 0.1923, 0.5561], ["O", 0.7115, 0.4225, 0.9377], ["Hf", 0.8415, 0.5103, 0.8028], ["Hf", 0.9307, 0.6881, 0.6387], ["O", 0.9175, 0.6461, 0.8492], ["O", 0.8654, 0.3146, 0.6705], ["O", 0.4131, 0.3585, 0.9636], ["O", 0.8157, 0.0338, 0.6573], ["O", 0.9846, 0.3333, 0.5698], ["Hf", 0.9294, 0.426, 0.7109], ["O", 0.9727, 0.3191, 0.7613], ["O", 0.5061, 0.7544, 0.9408], ["O", 0.8246, 0.0754, 0.9373], ["O", 0.6456, 0.9345, 0.9114], ["N", 0.7449, 0.1588, 0.7379], ["O", 0.4819, 0.0542, 0.5732], ["O", 0.0756, 0.1738, 0.809], ["Hf", 0.4908, 0.8592, 0.893], ["Hf", 0.8716, 0.4329, 0.5436], ["Hf", 0.6727, 0.3039, 0.7609], ["O", 0.9907, 0.9713, 0.5716], ["Hf", 0.0699, 0.5293, 0.8783], ["O", 0.7852, 0.3409, 0.8092], ["O", 0.9977, 0.566, 0.7695], ["Hf", 0.3632, 0.5366, 0.5657], ["O", 0.6343, 0.6272, 0.4861], ["O", 0.0664, 0.832, 0.839], ["O", 0.3659, 0.1537, 0.8086], ["O", 0.1215, 0.4688, 0.6226], ["Hf", 0.1988, 0.115, 0.6685], ["O", 0.4335, 0.764, 0.6948], ["O", 0.2222, 0.2849, 0.6509], ["O", 0.3083, 0.5917, 0.9443], ["O", 0.4439, 0.0217, 0.8842], ["N", 0.5652, 0.5807, 0.687], ["Hf", 0.4904, 0.6801, 0.638], ["O", 0.8871, 0.9149, 0.8745], ["O", 0.493, 0.4954, 0.778], ["O", 0.6209, 0.7698, 0.6125], ["O", 0.1702, 0.964, 0.7885], ["O", 0.311, 0.7948, 0.8793], ["Hf", 0.53, 0.4166, 0.6617], ["O", 0.1945, 0.4305, 0.8986], ["Hf", 0.4044, 0.3794, 0.8138], ["O", 0.8581, 0.8493, 0.6134], ["O", 0.69, 0.8928, 0.7272], ["O", 0.8776, 0.2581, 0.8874], ["O", 0.7774, 0.7238, 0.6747], ["Hf", 0.9259, 0.2618, 0.8272], ["O", 0.0043, 0.8343, 0.6769], ["Hf", 0.9299, 0.7655, 0.9012], ["O", 0.9464, 0.9115, 0.7686], ["O", 0.7259, 0.2985, 0.5355], ["O", 0.8641, 0.301, 0.981], ["Hf", 0.7829, 0.5442, 0.9011], ["O", 0.0053, 0.5307, 0.5148], ["O", 0.953, 0.5721, 0.681], ["Hf", 0.9778, 0.9757, 0.6381], ["O", 0.8665, 0.0858, 0.8198], ["O", 0.0478, 0.0479, 0.6934], ["Hf", 0.7339, 0.2126, 0.6704], ["Hf", 0.4908, 0.1609, 0.8554], ["O", 0.2223, 0.4379, 0.555], ["O", 0.8122, 0.093, 0.5427], ["O", 0.1395, 0.6869, 0.9904], ["Hf", 0.0978, 0.5678, 0.5673], ["O", 0.6218, 0.1813, 0.9688], ["O", 0.8157, 0.6909, 0.7738], ["Hf", 0.241, 0.7876, 0.8192], ["Hf", 0.7128, 0.6365, 0.7243], ["Hf", 0.4165, 0.9378, 0.6768], ["O", 0.1213, 0.4174, 0.7168], ["O", 0.1236, 0.7535, 0.759], ["Hf", 0.8324, 0.9293, 0.5501], ["N", 0.2435, 0.4049, 0.7912], ["O", 0.1011, 0.0721, 0.4998], ["O", 0.0587, 0.0634, 0.8847], ["O", 0.4344, 0.5123, 0.8593], ["Hf", 0.0262, 0.0035, 0.8285], ["Hf", 0.2296, 0.757, 0.9377], ["O", 0.463, 0.8899, 0.5096], ["O", 0.1652, 0.9415, 0.6228], ["Hf", 0.7172, 0.8857, 0.656]]}, "definitions": "The barrier for holes is the channel's valence edge less the insulator's, and that for electrons is the insulator's conduction edge less the channel's. By our own rule, the glass's valence edge passes over one filled level for every 20 anions, which in oxides usually puts it 0.2 to 0.7 eV under the highest, and with nitrogen can put it further. Its conduction edge passes over up to as many empty levels that are spread over fewer than ten atoms.", "run_times": ["r²SCAN and HSE06 on the channel's crystal in our DFT code (8 atoms): 279 s on 16 vCPUs (AMD EPYC).", "melt, quench and vibrations of the glass with PET-MAD, 6 runs (99 atoms): 1,754 to 2,446 s each on 4 vCPUs (AMD EPYC).", "r²SCAN relaxation of the glass in our DFT code, 6 runs (99 atoms): 129 to 827 s each on 16 vCPUs (AMD EPYC, Intel Xeon).", "levels of the glass in our DFT code, once with HSE06 and twice with dielectric-dependent PBE0, 6 runs (99 atoms): 423 to 873 s each on 16 vCPUs (AMD EPYC, Intel Xeon).", "melt and quench of the insulator on the channel with PET-MAD, 10 runs (239 atoms): 959 to 1,189 s each on 16 vCPUs (AMD EPYC, Intel Xeon).", "r²SCAN relaxation of the stack in our DFT code, 10 runs (239 atoms): 386 to 978 s each on 16 vCPUs (AMD EPYC, Intel Xeon)."]}